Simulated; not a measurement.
{"formula": "HoZn5", "space_group": "P6_3/mmc", "property": "orbital make-up of the electronic states", "method": {"name": "r²SCAN, with Löwdin's projections of the states", "program": "our DFT code", "known_error": "In our tests on 61 crystals, our DFT code and VASP agreed within 0.05 eV on a centre and 1 point on a share nine times in ten, but another choice of orbitals often changes a share by 10 to 60% of itself, and typically moves a centre by 0.1 eV, or by 0.3 for an early metal's d and 0.7 for a metal's p."}, "notes": ["Our DFT code projects the states on free atoms' orbitals, made orthogonal by Löwdin's method, and our own script averages over energy, so counts and shares are approximate.", "A shell's centre is the mean energy of the middle 80% of its filled states, over all its element's atoms, and its marks are the means around their 10% and 90% points. Its count includes its share of the bonds, so a formally empty shell has one too.", "In our tests against measurement (in arXiv:1505.05245 and arXiv:2007.11150), r²SCAN put the d states of Zn and Cd 1.6 to 3.2 eV too high.", "Energies are from the Fermi level, and states are counted down to −17 eV. A shell may have gaps between its marks, so its centre is a mean and needn't be a level. Weight in a distant band can pull a mark far out, and the centre too.", "Densities of states are of both spins, and are converged to about 5%, except beside narrow peaks and in dips. Those at the Fermi level are averaged over about 0.1 eV, so beside a steep edge they take in its tail.", "The d shell of Ho is wide enough to take in part of the neighbours' states, so its weight in the filled states and at the Fermi level can be too high.", "The remaining notes are on the crystal's structure and ground state.", "Ho is calculated as trivalent, with its 4f electrons held in the core, so their moment and levels are left out. Its PAW file is pslibrary's, regenerated with an added f projector that was set by agreement with VASP."], "caution": "Some of these results are doubtful; see the notes after them.", "structure": {"cell": {"a": 8.767, "c": 8.899}, "sites": [["Ho", "6h", 0.1886, 0.3772, 0.25], ["Zn", "2a", 0, 0, 0], ["Zn", "4f", "1/3", "2/3", 0.014], ["Zn", "6g", 0.5, 0, 0], ["Zn", "6h", 0.5682, 0.1364, 0.25], ["Zn", "12k", 0.1613, 0.3226, 0.5929]], "relaxed_in": "r²SCAN", "starting_structure": "a calculated one from the Open Quantum Materials Database"}, "values": {"filled_shells": {"Ho 5d": {"electrons_per_atom": 3.0, "centre_eV": -2.18, "lower_mark_eV": -6.6, "upper_mark_eV": -0.3}, "Zn 3d": {"electrons_per_atom": 10.0, "centre_eV": -7.68, "lower_mark_eV": -8.4, "upper_mark_eV": -7.1}}, "states_at_the_fermi_level_per_eV_per_atom": 0.25, "mean_states_per_eV_per_atom_in_ranges_from_the_fermi_level": {"−1.5 to 0 eV": 0.38, "−0.3 to 0 eV": 0.31, "0 to 0.3 eV": 0.21, "0 to 1.5 eV": 0.29}, "shares_at_the_fermi_level_percent": {"Ho 5d": 49, "Zn 3d": 2, "the rest": 49}, "states_at_the_fermi_level_per_eV_per_atom_of_its_element": {"Ho 5d": 0.72, "Zn 3d": 0.007}}, "ground_state": {"method": "r²SCAN", "program": "our DFT code", "energy_above_hull_meV_per_atom": 13, "magnetic_order_without_4f_moments": "none"}, "notes_on_the_results": {"notes": ["Within 1.5 eV of the Fermi level the density of states, per eV and atom and averaged over about 0.1 eV, is highest (0.50) at −1.10 eV. It stays above half of that from −2.68 to −0.03 eV, which reaches beyond those 1.5 eV. Within 1.5 eV of the Fermi level it is lowest (0.21) at +0.25 eV.", "The rest of the states lies in shells that aren't named, such as most elements' outer s, or in no orbital, as between the atoms. At the Fermi level it is so large that the named shells are a poor description. Most metals' empty p shells aren't projected on, so their neighbours' counts and shares take in part of that weight.", "The remaining notes are on the crystal's structure and ground state.", "The crystal lies 13 meV per atom above another structure of this formula, one built by analogy in space group P6/mmm."]}, "run_times": {"this_property": ["Our DFT code, r²SCAN single point with density of states (36 atoms, 100 k-points, 648-point k-mesh for the density of states): 1.7 min on 16 vCPUs (Intel Xeon)."]}}